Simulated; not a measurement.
{"formula": "Cd3(SeO3)2Cl2", "space_group": "C2/m", "property": "orbital make-up of the electronic states", "method": {"name": "r²SCAN, with Löwdin's projections of the states", "program": "our DFT code", "known_error": "In our tests on 61 crystals, our DFT code and VASP agreed within 0.05 eV on a centre and 1 point on a share nine times in ten, but another choice of orbitals often changes a share by 10 to 60% of itself, and typically moves a centre by 0.1 eV, or by 0.3 for an early metal's d and 0.7 for a metal's p."}, "notes": ["Our DFT code projects the states on free atoms' orbitals, made orthogonal by Löwdin's method, and our own script averages over energy, so counts and shares are approximate.", "A shell's centre is the mean energy of the middle 80% of its filled states, over all its element's atoms, and its marks are the means around their 10% and 90% points. Its count includes its share of the bonds, so a formally empty shell has one too.", "What a shell has below the lowest energy that is counted, as in the 2s bands of N, O and F, is left out, so its count can be short.", "In our tests against measurement (in arXiv:1505.05245 and arXiv:2007.11150), r²SCAN put the d states of Zn and Cd 1.6 to 3.2 eV too high.", "Energies are from the valence-band top, and states are counted down to −12 eV, or −17 for Cd 4d. A shell may have gaps between its marks, so its centre is a mean and needn't be a level. Weight in a distant band can pull a mark far out, and the centre too.", "The shares of the highest filled and the lowest empty state are means over any states that are degenerate with them. Those within 0.3 eV can differ, since a flatter band nearby can outweigh that state.", "These states are calculated without spin–orbit coupling, which would split Se 4p.", "The remaining notes are on the crystal's structure and ground state.", "The gap in r²SCAN is typically 20 to 30% too narrow, by our tests."], "caution": "Some of these results are doubtful; see the notes after them.", "structure": {"cell": {"a": 9.851, "b": 6.902, "c": 7.637, "beta": 119.39}, "sites": [["Cd", "2a", 0, 0, 0], ["Cd", "4i", 0.4718, 0, 0.2271], ["Se", "4i", 0.148, 0, 0.73], ["Cl", "4i", 0.2911, 0, 0.3892], ["O", "4i", 0.3443, 0, 0.8784], ["O", "8j", 0.0861, 0.1796, 0.8298]], "relaxed_in": "r²SCAN", "starting_structure": "a calculated one from the Open Quantum Materials Database"}, "values": {"filled_shells": {"Cd 4d": {"electrons_per_atom": 9.9, "centre_eV": -6.48, "lower_mark_eV": -7.1, "upper_mark_eV": -4.9}, "Se 4p": {"electrons_per_atom": 2.1, "centre_eV": -4.67, "lower_mark_eV": -7.2, "upper_mark_eV": -1.2}, "Cl 3p": {"electrons_per_atom": 5.7, "centre_eV": -1.59, "lower_mark_eV": -3.5, "upper_mark_eV": -0.7}, "O 2p": {"electrons_per_atom": 5.0, "centre_eV": -2.64, "lower_mark_eV": -6.7, "upper_mark_eV": -0.6}}, "shares_within_0.3_eV_of_the_valence_band_top_percent": {"O 2p": 66, "Cl 3p": 13, "Se 4p": 7, "Cd 4d": 6, "the rest": 8}, "shares_within_0.3_eV_of_the_conduction_band_bottom_percent": {"Se 4p": 16, "O 2p": 9, "Cl 3p": 4, "the rest": 71}, "shares_of_the_highest_filled_state_percent": {"O 2p": 68, "Cl 3p": 12, "Cd 4d": 6, "Se 4p": 6, "the rest": 8}, "shares_of_the_lowest_empty_state_percent": {"Se 4p": 15, "O 2p": 7, "Cl 3p": 3, "the rest": 74}}, "ground_state": {"method": "r²SCAN", "program": "our DFT code", "energy_above_hull_meV_per_atom": 23, "magnetic_order": "none"}, "notes_on_the_results": {"notes": ["The rest of the states lies in shells that aren't named, such as most elements' outer s, or in no orbital, as between the atoms. At the conduction-band bottom it is so large that the named shells are a poor description. Most metals' empty p shells aren't projected on, so their neighbours' counts and shares take in part of that weight."]}, "run_times": {"this_property": ["Our DFT code, r²SCAN single point with density of states (13 atoms, 5×5×5 k-mesh, 11×11×11 k-mesh for the density of states): 57 s on 16 vCPUs (Intel Xeon)."]}}